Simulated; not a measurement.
{"formula": "Mg4Pt2Ag3", "space_group": "C2/m", "property": "Bader charges", "method": {"name": "r²SCAN, with Bader's analysis of the density", "program": "our DFT code", "known_error": "In our tests on over 100 crystals, our DFT code's and VASP's mean charges of an element differed by 0.01 e in the median, and by about 0.3 e at most, in perchlorates, where our DFT code's match a calculation with all the electrons."}, "notes": ["Sites are numbered by element in the order of the structure's list, and are given only where an element's atoms differ by 0.05 e or more.", "A Bader charge is not an oxidation state: in a salt it's usually smaller, and in an alloy it also counts how the atoms share the space.", "Our own script averages the atoms' charges, and gives any maximum of the density on a bond between two like atoms of a non-metal or metalloid to those atoms.", "Electrons between the atoms, as in an electride, count as an atom's unless the density has a maximum there.", "The values leave out spin–orbit coupling."], "structure": {"cell": {"a": 7.897, "b": 4.461, "c": 8.578, "beta": 91.63}, "sites": [["Mg", "4i", 0.0023, 0, 0.3204], ["Mg", "4i", 0.3338, 0, 0.1099], ["Pt", "4i", 0.3317, 0, 0.7851], ["Ag", "2a", 0, 0, 0], ["Ag", "4i", 0.3337, 0, 0.444]], "relaxed_in": "r²SCAN", "starting_structure": "a calculated one from the Alexandria database"}, "values": {"mean_charges_e": {"Mg": 1.59, "Pt": -2.1, "Ag": -0.72}, "charges_of_unlike_sites_e": {"Ag1": -0.9, "Ag2": -0.63}, "mean_basin_volumes_Å3": {"Mg": 5.7, "Pt": 30.4, "Ag": 22.5}}, "ground_state": {"method": "r²SCAN", "program": "our DFT code", "energy_above_hull_meV_per_atom": 48, "magnetic_order": "none"}, "run_times": {"this_property": ["Our DFT code, r²SCAN single point with Bader charges (9 atoms, 605 k-points): 13 s on 16 vCPUs (AMD EPYC)."]}}